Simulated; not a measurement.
{"formula": "Sr3Pt8Ge", "space_group": "R3m", "property": "electric field gradients and quadrupole couplings", "method": {"name": "r²SCAN", "program": "dft", "known_error": "These runs use's own PAW data, which differ from the ground state's."}, "notes": ["The gradients are for atoms at rest. Vzz is the tensor's principal value of largest size. A coupling is the size of eQVzz/h, for the isotope's tabulated quadrupole moment Q (Stone, IAEA, INDC(NDS)-0833, 2021). A site's number counts its element's sites in the structure's order.", "Spin–orbit coupling is left out, which can move the gradients at and beside Pt. In our tests it moved some heavy elements' by next to nothing, and Bi's in Bi₂Se₃ by over half."], "caution": "Some of these results are doubtful; see the notes after them.", "structure": {"cell": {"a": 5.53, "c": 26.819}, "sites": [["Sr", "3a", 0, 0, 0], ["Sr", "3a", 0, 0, 0.1317], ["Sr", "3a", 0, 0, 0.5202], ["Pt", "3a", 0, 0, 0.3163], ["Pt", "3a", 0, 0, 0.8192], ["Pt", "9b", 0.1635, 0.8365, 0.4025], ["Pt", "9b", 0.1669, 0.8331, 0.9017], ["Ge", "3a", 0, 0, 0.665]], "relaxed_in": "r²SCAN", "starting_structure": "a calculated one from the Alexandria database"}, "values": {"sites": {"Sr1": {"Vzz_1e21_V_per_m2": 0.92, "asymmetry": 0.0, "isotope": "87Sr", "quadrupole_coupling_size_MHz": 6.8, "highest_NQR_line_MHz": 1.13}, "Sr2": {"Vzz_1e21_V_per_m2": -0.3, "asymmetry": 0.0, "isotope": "87Sr", "quadrupole_coupling_size_MHz": 2.19, "highest_NQR_line_MHz": 0.366}, "Sr3": {"Vzz_1e21_V_per_m2": 3.61, "asymmetry": 0.0, "isotope": "87Sr", "quadrupole_coupling_size_MHz": 26.6, "highest_NQR_line_MHz": 4.43}, "Pt1": {"Vzz_1e21_V_per_m2": -24.6, "asymmetry": 0.0, "Vzz_axis": "along c"}, "Pt2": {"Vzz_1e21_V_per_m2": -26.4, "asymmetry": 0.0, "Vzz_axis": "along c"}, "Pt3": {"Vzz_1e21_V_per_m2": -25.1, "asymmetry": 0.13, "Vzz_axis": "at 67° to its shortest bond (to Ge)"}, "Pt4": {"Vzz_1e21_V_per_m2": -28.5, "asymmetry": 0.09, "Vzz_axis": "at 32° to its shortest bond (to Pt)"}, "Ge": {"Vzz_1e21_V_per_m2": -10.6, "asymmetry": 0.0, "isotope": "73Ge", "quadrupole_coupling_size_MHz": 50.0, "highest_NQR_line_MHz": 8.34}}}, "ground_state": {"method": "r²SCAN", "program": "dft", "energy_above_hull_meV_per_atom": 88, "magnetic_order": "none"}, "notes_on_the_results": {"notes": ["By Löwdin's projections in the DFT code, Pt2's d orbitals hold 9.01 electrons, and dxy + dx²−y² − (dxz + dyz)/2 − dz² is +0.16, with z along the axis of Vzz; Pt3's d orbitals hold 9.00 electrons, and dxy + dx²−y² − (dxz + dyz)/2 − dz² is +0.10, with z along the axis of Vzz; Pt4's d orbitals hold 9.02 electrons, and dxy + dx²−y² − (dxz + dyz)/2 − dz² is +0.20, with z along the axis of Vzz. These counts move charge from anions to cations, so they compare only between sites with like neighbours, and to about 0.03 electron. A positive imbalance makes Vzz more positive, but uneven p orbitals, which aren't counted, often outweigh it.", "The gradient at Pt1, Pt2, Pt3 and Pt4 is what is left of large parts that cancel.", "At Sr1, Sr2, Sr3 and Ge, a coarser mesh of k-points may change the gradient by up to a quarter, or by 0.04 × 10²¹ V/m² where it is small.", "We haven't compared a gradient at Pt1, Pt2, Pt3 and Pt4 with measurement, so the known error doesn't cover it."]}, "run_times": {"this_property": ["r²SCAN single point with electric field gradients (12 atoms, 864 k-points): 1.8 min on 4 vCPUs (Intel Xeon).", "r²SCAN single point with electric field gradients on a coarser k-mesh as a check (12 atoms, 392 k-points): 40 s on 4 vCPUs (Intel Xeon).", "r²SCAN single point (12 atoms, 392 k-points): 86 s on 4 vCPUs (Intel Xeon).", "Together these used 16 vCPU-minutes."]}}